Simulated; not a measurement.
{"material": "amorphous Al₀.₈Si₀.₂O₀.₃₆N₀.₈₃ on GaN", "family": "amorphous insulators on GaN and silicon carbide", "design": {"channel": "GaN", "host": "Al", "guest": "Si", "share": 0.2, "nitrogen": 0.7}, "what": "band alignment of amorphous Al₀.₈Si₀.₂O₀.₃₆N₀.₈₃ on GaN(0001)", "method": "The line-up is the mean of 8 stacks in r²SCAN, and the insulator's edges are the median of 6 vibrating cells in dielectric-dependent PBE0. All were quenched with the learned potential PET-MAD. The channel's edges are HSE06's, with spin–orbit coupling. The code is our DFT code, but for the channel's lattice and spin–orbit shift and the permittivity, which are VASP's. The interfaces are abrupt, with no interlayer. A stack has a gap if r²SCAN gives it over 0.3 eV at its one k-point. The others are averaged in, and the barriers are unsound if they are the majority. VASP is version 6.6.1, in our patched build r9 for the channel, and our patched build r10 for the permittivity. Stacks and cells of the glass are tested by their structures, with limits of our own, and those that fail are left out of the means. A stack fails if no chain of bonds leads through its insulator, if it holds a molecule of N₂, or if it partly crystallised. A cell of the glass fails for either of the last two reasons, and also counts as partly crystallised if neighbouring cations' bond-order vectors q₆ overlap by over 0.5 on average. One with a bond between two anions is also run in r²SCAN on 2×2×2 k-points, and fails unless it has a gap of at least 0.5 eV there. Any that fail several tests are counted under only one. The method's own check against measurements was made without these tests. PET-MAD gives forces in two ways, as the gradient of its energy and by a quicker direct prediction, which needn't agree with it. The glass alone was quenched with the gradient. The stacks, and the glasses in the method's own check against measurements, were quenched with the direct forces. On average, the middles of the stacks' films are 93% as dense as the glass. In 1 of the 8 stacks that count, the film has a bond between two anions. The optical permittivity is from r²SCAN in VASP.", "check_against_measurements": {"summary": "Barriers for holes were compared with 18 photoemission values from three groups, mostly of simple oxides on GaN. A change of insulator within one group's values was 0.63 eV off, against 1.03 eV for predicting no change, but among the metal oxides alone it was hardly better than predicting no change. Barriers for electrons failed the same check (1.6 eV off, no better than no change), and oxynitrides, the interface's own dipole and the other properties are unchecked.", "properties": {"barrier for holes": {"bar": "missed, with an error in a change of 0.63 eV, where 0.5 was allowed and predicting no change gives 1.03", "least_change_taken_as_resolved": "0.65 eV"}}, "failed": {"barrier for electrons": "an error in a change of 1.63 eV, against a bar of 0.50 and 1.60 for predicting no change"}}, "known_limit": "Against 12 measured cases on GaN and SiC, ten of this method's conduction edges were within about 0.8 eV, as often high as low. MgO's was about 3 eV too low, and that of an oxide of Al and Ti 1.5 eV too high. So a change in the barrier for electrons between insulators was no better than predicting none.", "caveats": ["By our own rule, a cell is partly crystallised if its cations' strongest Bragg peak is over half a perfect crystal's. Glassy ones have 0.15 to 0.4 of it, and some lie between.", "The hybrid's gaps of these glasses can miss those of real films by about 2 eV either way. Silica's is 9.9 eV against a measured 8.9 (Afanas'ev and Stesmans, 2000), and MgO's barriers on GaN are 2.3 eV for holes and 0.1 for electrons, against a measured 1.2 and 2.8 (Supardan and colleagues, 2019)."], "percent_of_stacks_with_a_gap": 75.0, "channel_gap_ev": 3.154, "values": {"electron_barrier_ev": 2.039, "hole_barrier_ev": -0.457, "insulator_gap_ev": 4.736, "density_g_cm3": 3.029, "optical_permittivity": 3.804}, "standard_errors_of_sampling": {"electron_barrier_ev": 0.16, "hole_barrier_ev": 0.167, "insulator_gap_ev": 0.059, "density_g_cm3": 0.03, "optical_permittivity": 0.043}, "tests_of_the_structures": {"stacks": {"calculated": 10, "passed": 8, "partly_crystallised": 2}, "cells_of_the_glass": {"calculated": 6, "passed": 6}}, "definitions": "The barrier for holes is the channel's valence edge less the insulator's, and that for electrons is the insulator's conduction edge less the channel's. By our own rule, the glass's valence edge passes over one filled level for every 20 anions, which in oxides usually puts it 0.2 to 0.7 eV under the highest, and with nitrogen can put it further. Its conduction edge passes over up to as many empty levels that are spread over fewer than ten atoms.", "run_times": ["r²SCAN and HSE06 on the channel's crystal in our DFT code (4 atoms): 11 s on 16 vCPUs (Intel Xeon).", "melt and quench of the insulator on the channel with PET-MAD, 10 runs (319 atoms): 849 to 1,634 s each on 16 vCPUs (AMD EPYC, Intel Xeon).", "r²SCAN relaxation of the stack in our DFT code, 10 runs (409 atoms): 295 to 2,031 s each on 16 vCPUs (AMD EPYC, Intel Xeon).", "melt, quench and vibrations of the glass with PET-MAD, on its energy's gradient, 6 runs (131 atoms): 5,900 to 5,985 s each on 4 vCPUs (AMD EPYC).", "r²SCAN relaxation of the glass in our DFT code, 6 runs (131 atoms): 82 to 400 s each on 16 vCPUs (AMD EPYC, Intel Xeon).", "levels of the glass in our DFT code, once with HSE06 and twice with dielectric-dependent PBE0, 6 runs (131 atoms): 157 to 368 s each on 16 vCPUs (AMD EPYC, Intel Xeon)."]}